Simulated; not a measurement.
{"formula": "Te2O3F2", "space_group": "P-1", "property": "point defect", "of": {"defect": "S on F's site", "site": ["F", "2i", 0.1762, 0.4606, 0.708]}, "method": {"name": "r²SCAN+rVV10 supercell at one k-point, searched from several starting structures in PBEsol, relaxed in VASP, given its energies by single points in our DFT code, corrected for its size, and set against HSE06's band edges", "program": "VASP 6.6.1 for the supercells' structures, with our DFT code for their energies, our DFT code for the band edges and the permittivity, and pydefect 0.10.1 for the correction", "known_error": "Twenty-four acceptors' levels were 0.26 eV from measured ones on average, and mostly too deep; formation energies were 0.5 eV off for Schottky and Frenkel pairs, nearly all in halides, and a like calculation of neutral oxygen vacancies was 0.8 eV off. All those tests but the oxygen vacancies' had VASP's energies for the supercells, and not our DFT code's. The cells weren't relaxed again in our DFT code, which would usually change the energies only slightly. A capture's relaxation and emission peak are more sensitive to that."}, "notes": ["Charges from +3 to −1 were calculated, in a supercell of 70 atoms whose images lie 9.9 Å apart. There, at one mean-value k-point, away from Γ, VASP relaxed 19 defect structures with PBEsol, and then, with r²SCAN+rVV10, the best at each charge that the defect held. A relaxation stops, often at its first step in the second functional, once it is predicted to gain under 4 meV more in the first or 8 meV in the second, and that gain is counted. One that runs out of steps may have up to 50 meV left. The size correction (after Kumagai and Oba) uses a static permittivity of 8 to 21 by axis. Of two sites it is on the one that is lowest at a charge of −1, by 0.53 eV in PBEsol. Its other charges were started only there, and on another site its levels may differ.", "The remaining notes are on the crystal's structure and ground state.", "The gap in r²SCAN+rVV10 is typically 20 to 30% too narrow, by our tests."], "structure": {"cell": {"a": 5.073, "b": 6.225, "c": 6.821, "alpha": 98.32, "beta": 110.6, "gamma": 92.58}, "sites": [["Te", "2i", 0.1189, 0.4026, 0.2151], ["Te", "2i", 0.364, 0.0279, 0.7552], ["O", "2i", 0.0104, 0.8726, 0.7044], ["O", "2i", 0.14, 0.6838, 0.0665], ["O", "2i", 0.3874, 0.1504, 0.0699], ["F", "2i", 0.1762, 0.4606, 0.708], ["F", "2i", 0.3897, 0.8019, 0.5224]], "relaxed_in": "r²SCAN+rVV10", "starting_structure": "a calculated one from the Materials Project"}, "values": {"host_band_gap_eV": 4.66, "stable_charges": [3, 1, 0, -1], "further_charges_may_be_stable": true, "transition_levels": [{"charges": "+3/+1", "above_valence_band_eV": 1.39, "below_conduction_band_eV": 3.27}, {"charges": "+1/0", "above_valence_band_eV": 1.61, "below_conduction_band_eV": 3.05}, {"charges": "0/-1", "above_valence_band_eV": 1.78, "below_conduction_band_eV": 2.88}], "formation_energy_with_fermi_level_at_valence_band_top_eV": {"+3": null, "+2": 0.04, "+1": null, "0": 2.4, "-1": 4.18}, "formation_energy_with_fermi_level_in_mid_gap_eV": 1.85, "growth_for_these_energies": {"favours_the_defect": "most", "chemical_potentials_from_elements_at_0_K_eV": {"S": -0.4, "F": -2.86}, "in_equilibrium_with": ["elemental Te", "solid TeOF₂ from the Materials Project", "solid Te₂SO₇ from the Materials Project"]}, "unpaired_electrons": {"+3": null, "+1": null, "0": 1, "-1": 0}, "capture_of_a_carrier": {"charge_before": 0, "captures": "electron", "zero_phonon_line_eV": 2.88, "relaxation_energy_eV": 0.84, "mean_phonon_energy_meV": 53, "huang_rhys_factor": null, "classical_barrier_to_nonradiative_capture_eV": null, "emission_peak_if_radiative_eV": 2.04, "emission_width_at_300_K_eV": 0.56}}, "ground_state": {"method": "r²SCAN+rVV10", "program": "our DFT code", "energy_above_hull_meV_per_atom": 0, "magnetic_order": "none"}, "notes_on_the_results": {"notes": ["Aligned by the mean electrostatic potential, HSE06's valence-band top lies 0.54 eV below r²SCAN+rVV10's, and its conduction-band bottom 0.32 eV above r²SCAN+rVV10's, whose gap is 3.80 eV with the supercell's settings. These values leave out spin–orbit coupling, which narrows the ground state's gap by 0.06 eV. Unless it is said below, a deep level stays put while those edges move, so its depth changes by that edge's shift.", "The formation energies and levels are from single points in our DFT code with r²SCAN+rVV10, at the same k-point, on the structures that VASP relaxed: the perfect cell's and the defect's at charges of +3, +2, +1, 0 and −1. The elements' energies are our DFT code's too, as the chemical potentials are. The structures, the spins, the orbitals that decide which states count and the relaxation that follows a capture are VASP's. So are r²SCAN's own gap and band edges above, and the energy by which the perfect crystal traps a carrier, which therefore compares only roughly with the energies here.", "The level (+3/+1) takes more than one electron at once (negative U), and there the charge +2 lies 0.63 eV higher.", "At a charge of −1, it has 2 Te at 2.30 to 2.74 Å, where F had 2 Te at 1.94 to 2.92 Å, and lies 0.5 Å off the site. At a charge of 0, with one unpaired electron and 57% of the atoms' spin on one S, it has 2 Te at 2.41 to 2.81 Å, 1 O at 2.93 Å and 1 F at 2.93 Å, where F had 2 Te at 1.94 to 2.92 Å, 1 F at 2.97 Å and 1 O at 3.03 Å, and lies 0.4 Å off the site. At a charge of +1, it has 2 Te at 2.37 to 2.59 Å, where F had 1 Te at 1.94 Å, and lies 0.5 Å off the site, and one F atom has moved 0.8 Å towards the defect's site. At a charge of +3, it has 1 O at 1.49 Å and 1 F at 1.61 Å, where F had 1 Te at 1.94 Å (of which 1 Te is now 3.44 Å away), and lies 2.0 Å off the site, and one Te atom has moved 1.1 Å away from the defect's site.", "At a charge of 0 the defect can capture an electron from the conduction-band bottom, which frees 2.88 eV. The atoms then move, by 3.0 amu^½ Å in mass-weighted distance, and give 0.84 eV to phonons, so the emission peaks at 2.04 eV. Of that relaxation, 0.34 eV is the correction for the cell's size, mostly for the ions' polarisation beyond it. The motion and its forces are only those within the cell. By the forces that set off that motion, the phonons' mean energy is 53 meV. That makes the band 0.49 eV wide at half its height in the cold, and 0.56 eV at 300 K. The classical barrier to capture and the Huang–Rhys factor are too sensitive to the small forces that were left on the initial structure to be given. Any error in HSE06's gap passes into these energies. Stiff modes rule the phonons' mean energy, so a Huang–Rhys factor made from it would be a lower bound. The electron is taken from its band's edge, though by this method it first traps itself in this crystal, by 0.79 eV, which would lower the zero-phonon line by as much. In our tests in GaN, this method's emission peaks were 0.15 to 0.9 eV too low.", "F₂ and O₂ are taken as no richer than at 1000 K and 1 bar, and all else is at 0 K. With the Fermi level near enough to the valence-band top, or less than 0.48 eV below the conduction-band bottom, its energy is below zero, so it would form until it had pushed the Fermi level back.", "The charge 0 is stable by only 0.08 eV, which is within this method's error, so it may not be stable at all. No charge more positive than +3 was calculated, though it may reach one, so a level may be missing, and the formation energy too high. At a charge of +3 it has moved so far that it is really an interstitial beside a vacancy. Only the nearest neighbours are listed, so longer bonds may be left out. HSE06 often makes so wide a gap too narrow, by a few tenths of an eV or, in the widest, by over 2 eV, so levels may lie further from one edge or both than is given, and one just inside the true gap may be missed. The edges' error also passes into the formation energies of charged states, and of those with a shallow or localised carrier.", "With two or more holes, this defect may have a lower structure than the search found, since the atoms around it can then bond or move in more ways than were tried. So the values that this is likeliest to change aren't given, and the others are for the structures that were found."]}, "run_times": {"this_property": ["Our DFT code, r²SCAN single point (14 atoms, 48 k-points): 10 s on 4 vCPUs (AMD EPYC).", "Our DFT code, r²SCAN single point (14 atoms, 210 k-points): 9 s on 16 vCPUs (AMD EPYC).", "Our DFT code, r²SCAN single point with band energies, 2 runs (14 atoms): 8 s (112 k-points, bands at 4 k-points) and 11 s (48 k-points, bands at 179 k-points) on 16 vCPUs (AMD EPYC).", "Our DFT code, r²SCAN single point with band energies, 2 runs (14 atoms, 48 k-points): 11 s (bands at 15 k-points) and 12 s (bands at 38 k-points) on 4 vCPUs (AMD EPYC).", "Our DFT code, HSE06 single point with band energies (14 atoms, 36 k-points, bands at 6 k-points): 83 s on 16 vCPUs (AMD EPYC).", "Our DFT code, r²SCAN DFPT Γ-point phonons, permittivity and Born charges with their ground state (14 atoms, 48 k-points, further k-points of its own for the field's response): 34 s on 16 vCPUs (AMD EPYC).", "pydefect, finite-size charge corrections, 22 runs: 2 to 4 s each on 4 vCPUs, summing to 59 s.", "Our DFT code, r²SCAN+rVV10 single point, 6 runs (70 atoms, 1 k-point): from 16 s (charged cell) to 39 s (spin-polarised) on 4 vCPUs (Intel Xeon), summing to 2.4 min.", "Our DFT code, r²SCAN+rVV10 single point with band energies (14 atoms, 112 k-points, bands at 4 k-points): 17 s on 4 vCPUs (Intel Xeon).", "Its runs, timed or not, include those on the perfect crystal, and any on an element, but not those behind its hull of competing phases."]}}